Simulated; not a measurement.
{"formula": "C8H9I3O2Te", "space_group": "P-1", "property": "spin–orbit splittings at the band edges", "method": {"name": "r²SCAN with spin–orbit coupling", "program": "dft", "known_error": "In our tests on 11 semiconductors with no atom heavier than tellurium, r²SCAN's split-off energies were typically 5% under the measured ones (in Carrier and Wei, arXiv:cond-mat/0403409), while its gaps are usually too narrow, and its spin splittings have had only one test against measurement (Sakano et al., arXiv:1205.3005)."}, "notes": ["The bands, and so the gap, were made self-consistent with spin–orbit coupling, with no atom moved.", "The crystal has an inversion, which with time reversal keeps every level twofold, so no band's spins are split.", "Coordinates of k are in the reciprocal axes of the conventional cell."], "caution": "The crystal's structure or ground state is in some doubt; see the notes after the results.", "structure": {"cell": {"a": 8.926, "b": 9.082, "c": 10.117, "alpha": 75.44, "beta": 78.84, "gamma": 61.56}, "sites": [["C", "2i", 0.0597, 0.1004, 0.1204], ["C", "2i", 0.0321, 0.31, 0.9185], ["C", "2i", 0.0772, 0.0636, 0.654], ["C", "2i", 0.097, 0.8928, 0.3335], ["C", "2i", 0.1133, 0.859, 0.8682], ["C", "2i", 0.1442, 0.6912, 0.5416], ["C", "2i", 0.1639, 0.9774, 0.2214], ["C", "2i", 0.1785, 0.9409, 0.7549], ["H", "2i", -0.0267, 0.2664, 0.8615], ["H", "2i", -0.067, 0.4119, 0.9699], ["H", "2i", 0.0439, 0.7844, 0.6], ["H", "2i", 0.0946, 0.6148, 0.5138], ["H", "2i", 0.1326, 0.1248, 0.5673], ["H", "2i", 0.1167, 0.3556, 0.8488], ["H", "2i", 0.1959, 0.7666, 0.946], ["H", "2i", 0.2531, 0.6091, 0.6019], ["H", "2i", 0.3138, 0.9072, 0.7449], ["O", "2i", 0.138, 0.172, 1.016], ["O", "2i", 0.2083, 0.7735, 0.422], ["Te", "2i", 0.4209, 0.9295, 0.1931], ["I", "2i", 0.2828, 0.2957, 0.2771], ["I", "2i", 0.4412, 0.2074, 0.5501], ["I", "2i", 0.5242, 0.6111, 0.1235]], "relaxed_in": "r²SCAN+rVV10", "starting_structure": "a measured one from the Crystallography Open Database"}, "values": {"r²SCAN_gap_without_the_coupling_eV": 1.73, "r²SCAN_gap_with_the_coupling_eV": 1.64, "valence_top_at": "Γ", "conduction_bottom_at": "zone-boundary point k = (0.5, 0, 0.5)", "valence_spin_splitting_meV": 0, "valence_spin_splitting_coefficient_α_eV_Å": 0, "conduction_spin_splitting_meV": 0, "conduction_spin_splitting_coefficient_α_eV_Å": 0}, "ground_state": {"method": "r²SCAN+rVV10", "program": "dft", "energy_above_hull_meV_per_atom": 213, "magnetic_order": "none"}, "notes_on_the_results": {"notes": ["Without the coupling, neither edge is a threefold level that lies clear of the other bands, so no split-off energy is given.", "The remaining notes are on the crystal's structure and ground state.", "The crystal's relaxation moved far from the starting structure.", "In our tests on crystals of molecules, so narrow a gap in r²SCAN+rVV10 was typically 25 to 40% narrower than HSE06's, which may itself be too narrow."]}, "run_times": {"this_property": ["r²SCAN single point, 2 runs (46 atoms): 14 s (18 k-points) and 27 s (60 k-points) on 16 vCPUs (Intel Xeon).", "r²SCAN single point with band energies, 3 runs (46 atoms, 18 k-points): from 39 s (bands at 60 k-points) to 72 s (bands at 65 k-points) on 16 vCPUs (Intel Xeon), summing to 2.8 min.", "r²SCAN+SOC single point with band energies (46 atoms, 18 k-points, with a search for the band edges over many further k-points): 21 s on 16 vCPUs (AMD EPYC).", "Together these used 61 vCPU-minutes."]}}